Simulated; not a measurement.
{"formula": "TiAs2O7", "space_group": "P2_1/c", "property": "orbital make-up of the electronic states", "method": {"name": "r²SCAN, with Löwdin's projections of the states", "program": "our DFT code", "known_error": "In our tests on 61 crystals, our DFT code and VASP agreed within 0.05 eV on a centre and 1 point on a share nine times in ten, but another choice of orbitals often changes a share by 10 to 60% of itself, and typically moves a centre by 0.1 eV, or by 0.3 for an early metal's d and 0.7 for a metal's p."}, "notes": ["Our DFT code projects the states on free atoms' orbitals, made orthogonal by Löwdin's method, and our own script averages over energy, so counts and shares are approximate.", "A shell's centre is the mean energy of the middle 80% of its filled states, over all its element's atoms, and its marks are the means around their 10% and 90% points. Its count includes its share of the bonds, so a formally empty shell has one too.", "What a shell has below the lowest energy that is counted, as in the 2s bands of N, O and F, is left out, so its count can be short.", "Energies are from the valence-band top, and states are counted down to −12 eV, or −17 for As 4s. A shell may have gaps between its marks, so its centre is a mean and needn't be a level. Weight in a distant band can pull a mark far out, and the centre too.", "The shares of the highest filled and the lowest empty state are means over any states that are degenerate with them. Those within 0.3 eV can differ, since a flatter band nearby can outweigh that state.", "The rest of the states lies in shells that aren't named, such as most elements' outer s, or in no orbital, as between the atoms. Most metals' empty p shells aren't projected on, so their neighbours' counts and shares take in part of that weight.", "The remaining notes are on the crystal's structure and ground state.", "In a wide-gap oxide of Ti, V, Nb, Ta, Mo or W, the gap in r²SCAN is typically 0 to 15% below the measured edge of absorption, by our tests."], "values": {"filled_shells": {"Ti 3d": {"electrons_per_atom": 1.9, "centre_eV": -3.15, "lower_mark_eV": -6.2, "upper_mark_eV": -1.1}, "As 4s": {"electrons_per_atom": 0.5, "centre_eV": -8.53, "lower_mark_eV": -9.5, "upper_mark_eV": -6.7}, "As 4p": {"electrons_per_atom": 1.1, "centre_eV": -4.64, "lower_mark_eV": -6.4, "upper_mark_eV": -2.0}, "O 2p": {"electrons_per_atom": 4.9, "centre_eV": -2.2, "lower_mark_eV": -5.8, "upper_mark_eV": -0.4}}, "shares_within_0.3_eV_of_the_valence_band_top_percent": {"O 2p": 98, "Ti 3d": 1, "the rest": 1}, "shares_within_0.3_eV_of_the_conduction_band_bottom_percent": {"Ti 3d": 75, "O 2p": 11, "As 4s": 6, "As 4p": 3, "the rest": 5}, "shares_of_the_highest_filled_state_percent": {"O 2p": 98, "the rest": 1}, "shares_of_the_lowest_empty_state_percent": {"Ti 3d": 76, "O 2p": 8, "As 4s": 8, "As 4p": 3, "the rest": 6}}, "structure": {"cell": {"a": 5.129, "b": 12.952, "c": 9.63, "beta": 120.93}, "sites": [["Ti", "4e", 0.1394, 0.1535, 0.3454], ["As", "4e", 0.2678, 0.6893, 0.5608], ["As", "4e", 0.3779, 0.0157, 0.6901], ["O", "4e", 0.031, 0.1802, 0.1261], ["O", "4e", 0.1399, 0.5344, 0.2414], ["O", "4e", 0.1832, 0.7417, 0.1787], ["O", "4e", 0.2232, 0.1151, 0.5627], ["O", "4e", 0.3153, 0.5622, 0.6305], ["O", "4e", 0.4087, 0.2252, 0.9265], ["O", "4e", 0.4819, 0.0727, 0.3796]], "relaxed_in": "r²SCAN", "starting_structure": "a measured one from the Crystallography Open Database"}, "ground_state": {"method": "r²SCAN", "program": "our DFT code", "energy_above_hull_meV_per_atom": 0, "magnetic_order": "none"}, "run_times": {"this_property": ["Our DFT code, r²SCAN single point with density of states (40 atoms, 45 k-points, 385-point k-mesh for the density of states): 2.2 min on 16 vCPUs (AMD EPYC)."]}}